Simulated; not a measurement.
{"molecule": "AlCl(NMe2)2", "what": "The cross section and rate for the ionisation of chlorobis(dimethylamido)aluminium by electrons, with its polarisability, in the gas", "formula": "C4H12AlClN2", "ligands": {"NMe2": "dimethylamido"}, "about": "Each species is calculated as one molecule in vacuum, in its lowest form found. Molecules are chosen to fill series, and some have never been made.", "series": ["The ions of MCl(NMe2)2, in the gas", "The ions of Al(NMe2)2X, in the gas", "The ions of AlClX2, in the gas", "The ions of AlCl₃₋ₙ(NMe2)ₙ, in the gas", "The ions of AlCl(NMe2)ₙ, in the gas"], "method": {"structure": "The lowest form found of the neutral, a singlet, from starts that the learned potential OrbMol-v2 proposed. It was relaxed in ωB97X-D3(BJ), in PySCF.", "cross_section": "The binary-encounter-Bethe (BEB) model of Kim and Rudd (Phys. Rev. A 50, 3954), a formula with no fitted constant, on the binding and kinetic energies of Hartree–Fock orbitals from PySCF 2.15.1. Those are in def2-TZVP. The level with the largest share (100%) of the orbital that ωB97X-D3(BJ)'s ion lacks is moved to ωB97M-V's vertical ionisation energy, as is any that lies above that, and the others keep Hartree–Fock's energies, which are often too deep. The rates depend strongly on those levels, so they're rougher than the peak. It's the total over all the ions that a collision gives, but leaves out excitation followed by autoionisation. Orbitals of like energies are listed together. Atoms beyond Ne have that basis uncontracted, and SBKJC core potentials, after Huo and Kim (Chem. Phys. Lett. 319, 576). Ionisation from those cores is left out.", "on_G₀W₀'s_levels": "The same sum, on ωB97X-D3(BJ)'s orbitals in that basis, with their binding energies from PySCF's G₀W₀ (density-fitted, by analytic continuation), and with no level moved. Each estimates a band of the photoelectron spectrum, without spin–orbit coupling, though beyond about 20 eV a real band often breaks up into satellites. Levels that DFT puts deeper than 40 eV only keep DFT's energies, and are marked so. A level's make-up is Löwdin's, in the free atoms' orbitals.", "dipole_and_polarisability": "ωB97M-V without its VV10 term, in PySCF, with all electrons in x2c-TZVPPall and diffuse functions. The polarisability is the electronic part alone, from the dipole in small static fields."}, "checks_against_measurements": ["On 13 measured peak cross sections of main-group molecules (etchants, CO2 and halides of Si, Ga, Ge and Sn), BEB on Hartree–Fock's levels is off by a mean of 1.54 Å² (20.6%), and it misses the limits that were set beforehand (20% in values, 50% in their differences, and 85% of those with the right sign). Its mean signed error is -9.8%, and its largest is 3.71 Å². Its differences between related molecules are 38% off, and 10 of the 11 that are clearly not zero have the right sign. On those 13, BEB on G₀W₀'s levels is off by 22.7%, and misses the limits too. On 7 more (alcohols, oxides of nitrogen and C2H2), which are too few to judge, the two are off by 12.5% and 20.6%, or 16.1% and 19.5% with a rough value for SiMe4.", "The rates, and the cross sections away from the peak, aren't checked.", "On 240 measured photoelectron bands up to 20 eV, of 50 small closed-shell molecules with no metal (matched in order), G₀W₀ is off by a mean of 0.24 eV (1.6%) and at most 1.0 eV, which passes the limit of 3% that was set beforehand. On 58 measured first bands of closed shells, many with heavy atoms, G₀W₀ is off by a mean of 0.15 eV (1.3%) and at most 0.5 eV, which passes the limit of 3% that was set beforehand. Radicals' aren't checked.", "On 16 measured polarisabilities (of hydrides, halides, three metallocenes and OsO4), ωB97M-V is off by a mean of 0.31 Å³ (3.6%), which passes the limit of 6% that was set beforehand, as do its trends. It had no case like this one, so this counts as unchecked."], "vertical_ionisation_energy_eV": {"ωB97M-V": 8.27, "PBE0-D3(BJ)": 7.84, "r²SCAN-D4": 7.58, "B2GP-PLYP-D3(BJ)": 8.11, "CCSD(T)": 8.31}, "Hartree–Fock_orbitals_[binding_eV,kinetic_eV,electrons]": [[9.4, 40.7, 2, "moved to the ionisation energy"], [9.9, 37.2, 2], [12.4, 23.7, 4], [12.8, 36.7, 2], [13.2, 32.1, 2], [13.9, 32.9, 4], [14.6, 26.7, 6], [16.3, 33.8, 4], [16.8, 26.3, 4], [17.1, 28.6, 2], [18.0, 27.5, 2], [22.7, 38.2, 4], [25.8, 36.7, 4], [29.0, 14.4, 2], [32.2, 46.3, 4], [306.1, 436.0, 8], [422.6, 601.9, 4]], "BEB_cross_section_Å²": {"10 eV": 0.33, "12 eV": 0.936, "15 eV": 2.68, "20 eV": 7.21, "30 eV": 14.0, "50 eV": 19.7, "70 eV": 20.9, "100 eV": 20.4, "200 eV": 16.1, "500 eV": 9.37, "1000 eV": 5.66}, "its_peak": {"eV": 74, "Å²": 20.9}, "BEB_rate_coefficient_for_Maxwellian_electrons_m³_per_s": {"kT = 2 eV": {"value": 5.7e-16, "with_the_methods'_highest_and_lowest_ionisation_energies": [5.6e-16, 7.6e-16]}, "kT = 3 eV": {"value": 4.2e-15, "with_the_methods'_highest_and_lowest_ionisation_energies": [4.1e-15, 4.9e-15]}, "kT = 5 eV": {"value": 2.7e-14, "with_the_methods'_highest_and_lowest_ionisation_energies": [2.6e-14, 2.9e-14]}, "kT = 10 eV": {"value": 1.4e-13, "with_the_methods'_highest_and_lowest_ionisation_energies": [1.4e-13, 1.5e-13]}}, "on_G₀W₀'s_levels": {"G₀W₀_levels_[binding_eV,kinetic_eV,electrons,make-up]": [[8.5, 41.9, 2, "75% N 2p"], [9.1, 37.4, 2, "63% N 2p"], [11.6, 26.1, 2, "84% Cl 3p"], [11.9, 25.0, 2, "76% Cl 3p"], [12.0, 35.1, 2, "32% N 2p, 21% C 2p"], [12.4, 33.1, 2, "32% Cl 3p, 27% N 2p"], [13.2, 33.2, 4, "51% C 2p, 33% H 1s"], [13.8, 25.6, 2, "40% Cl 3p, 25% C 2p"], [13.9, 27.9, 4, "56% C 2p, 36% H 1s"], [15.2, 34.6, 4, "48% C 2p, 29% N 2p"], [15.5, 26.7, 4, "51% C 2p, 24% H 1s"], [15.9, 29.0, 2, "45% C 2p, 25% N 2p"], [16.6, 27.6, 2, "38% C 2p, 30% N 2p"], [20.3, 39.3, 4, "30% H 1s, 23% C 2s"], [22.9, 37.9, 4, "48% C 2s, 32% H 1s"], [24.5, 14.6, 2, "84% Cl 3s"], [27.5, 47.0, 4, "44% N 2s, 25% C 2s"], [280.1, 435.5, 8, "99% C 1s", "DFT's"], [391.6, 601.4, 4, "100% N 1s", "DFT's"]], "BEB_cross_section_Å²": {"10 eV": 0.385, "12 eV": 1.08, "15 eV": 3.43, "20 eV": 8.71, "30 eV": 16.2, "50 eV": 22.2, "70 eV": 23.3, "100 eV": 22.5, "200 eV": 17.6, "500 eV": 10.2, "1000 eV": 6.14}, "its_peak": {"eV": 72, "Å²": 23.3}, "BEB_rate_coefficient_for_Maxwellian_electrons_m³_per_s": {"kT = 2 eV": 6.8e-16, "kT = 3 eV": 5.1e-15, "kT = 5 eV": 3.2e-14, "kT = 10 eV": 1.6e-13}, "agreement": "Its first level, at 8.53 eV, is 3% above ωB97M-V's vertical ionisation energy. Its peak is 11% above that on Hartree–Fock's levels, and its rate at kT = 3 eV is 21% above theirs."}, "in_ωB97M-V": {"dipole_moment_D": 2.12, "mean_polarisability_Å³": 15.9}, "atoms_in_ωB97X-D3(BJ)_Å": "Al 0.000 0.000 0.000; Cl -2.017 0.596 -0.058; C -0.317 -1.352 2.469; N 0.483 -1.118 1.278; C 1.687 -1.927 1.252; H 0.239 -1.092 3.390; H -1.236 -0.748 2.447; H -0.615 -2.415 2.551; H 2.228 -1.804 0.302; H 1.446 -3.002 1.357; H 2.382 -1.665 2.075; C 2.532 0.679 -1.121; N 1.085 0.651 -1.230; C 0.612 1.256 -2.463; H 2.863 0.304 -0.141; H 2.920 1.710 -1.226; H 3.019 0.063 -1.902; H -0.488 1.253 -2.504; H 0.948 2.307 -2.553; H 0.986 0.712 -3.352", "run_times": ["ωB97X-D3(BJ) relaxations of a neutral species, with its vibrations, and its single points in four functionals and with spin–orbit coupling, and its ions at that structure, its Hartree–Fock orbitals and its dipole in small fields, in PySCF (20 atoms): 784 s on 8 vCPUs (AMD EPYC).", "ωB97X-D3(BJ) single points of a neutral and its cation, with the neutral's Hartree–Fock orbitals and G0W0 levels, in PySCF (20 atoms): 194 s on 8 vCPUs (AMD EPYC)."]}